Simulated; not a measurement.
{"formula": "Nb4Ru4Ir", "space_group": "I4/mmm", "property": "relaxed structure and formation energy", "method": {"name": "r²SCAN", "program": "dft", "known_error": "On alloys and other crystals with few anions or none in our tests, it missed measured formation enthalpies by 0.05 eV per atom and volumes by 1.5% on average. Its competing phases and elements may have used any of our builds. Put on one zero, their energies agreed within 0.13 meV per atom in nine of ten, but about one magnetic run in fifty ended in another state."}, "notes": ["A learned potential took the relaxation's first steps, and DFT finished it. No distortion of lower symmetry was looked for, except any that an order of spins or orbitals brings, so the crystal may be unstable against one.", "The values with spin–orbit coupling rest on a further run, with no atom moved. All the others leave it out.", "The hull is built from a list of measured and predicted phases of these elements, in the same method. Most of those were relaxed by a learned potential and then loosely by DFT, which in a few left the potential's cell as it was.", "In our tests the cohesive energies of 22 transition metals missed by 0.4 eV per atom on average, and a compound carries its elements' errors in proportion.", "The states at the Fermi level are averaged over about 0.1 eV.", "The formation energy is relative to bcc Nb, hcp Ru and fcc Ir.", "Our list of phases has no other structure of this formula, so none was compared."], "values": {"formation_energy_eV_per_atom": -0.294, "energy_above_hull_meV_per_atom": 78, "cohesive_energy_eV_per_atom": 6.74, "band_gap_eV": 0.0, "states_at_fermi_level_per_eV_per_atom": 0.61, "unenhanced_sommerfeld_coefficient_mJ_per_K2_per_mol_of_atoms": 1.43, "density_g_per_cm3": 11.43, "volume_Å3_per_atom": 15.63, "magnetic_order": "none", "formation_energy_with_spin_orbit_eV_per_atom": -0.296, "band_gap_with_spin_orbit_eV": 0.0, "states_at_fermi_level_with_spin_orbit_per_eV_per_atom": 0.61, "dimensions_of_bonding": 3, "is_polar": false, "nearest_neighbours_Å": {"Nb–Ir": 2.63, "Nb–Ru": 2.71}, "neighbours": {"Nb": "1 Ir at 2.63 Å, 6 Ru (4 at 2.71 and 2 at 2.85 Å) and 5 Nb (4 at 3.00 and 1 at 3.20 Å) [cuboctahedron]", "Ru": "6 Nb (4 at 2.71 and 2 at 2.85 Å), 4 Ru (2 at 2.78 and 2 at 2.84 Å) and 2 Ir at 2.78 Å [cuboctahedron]", "Ir": "4 Nb at 2.63 Å and 8 Ru at 2.78 Å [cuboctahedron]"}, "shortest_distances_of_other_pairs_Å": {"Ir–Ir": 3.93}, "lowest_mixture_of_other_formulas": [{"formula": "Nb6Ru5Ir", "space_group": "Cm", "share_of_atoms": 0.597, "formation_energy_eV_per_atom": -0.364, "structure_is_by_analogy": true}, {"formula": "Nb3Ru5", "space_group": "Pbam", "share_of_atoms": 0.281, "formation_energy_eV_per_atom": -0.292, "structure_is_from": "our own calculations"}, {"formula": "Nb2RuIr3", "space_group": "Cmmm", "share_of_atoms": 0.123, "formation_energy_eV_per_atom": -0.595, "structure_is_from": "Alexandria"}], "energy_above_that_mixture_meV_per_atom": 78}, "structure": {"cell": {"a": 8.459, "c": 3.933}, "sites": [["Nb", "8i", 0.3106, 0, 0], ["Ru", "8h", 0.3359, 0.3359, 0], ["Ir", "2a", 0, 0, 0]], "relaxed_in": "r²SCAN", "before_relaxation": {"source": "a calculated one from the Alexandria database", "space_group": "I4/mmm", "cell": {"a": 8.518, "c": 3.959}, "sites": [["Nb", "8i", 0.3117, 0, 0], ["Ru", "8h", 0.3356, 0.3356, 0], ["Ir", "2a", 0, 0, 0]]}}, "notes_on_the_results": {"notes": ["No lower state came from starting with parallel or opposed spins."]}, "run_times": {"relaxation_and_ground_state": ["The learned potential PET-MAD, first guess at the structure, which DFT may not use (9 atoms): 13 s on 4 vCPUs (AMD EPYC).", "r²SCAN single point, 9 runs (9 atoms): from 9 s (360 k-points, light settings) to 32 s (320 k-points, spin-polarised, light settings) on 4 vCPUs (Intel Xeon), summing to 3.1 min.", "r²SCAN single point, 3 runs (18 atoms, spin-polarised, light settings): from 6 s to 27 s (both of those: 160 k-points) on 16 vCPUs, summing to 45 s.", "r²SCAN relaxation (9 atoms, 320 k-points, 5 steps): 29 s on 4 vCPUs (Intel Xeon).", "r²SCAN single point with band energies (9 atoms, 320 k-points, bands at 150 k-points): 31 s on 4 vCPUs (Intel Xeon).", "r²SCAN single point with density of states (9 atoms, 192 k-points, 1,536-point k-mesh for the density of states): 10 s on 4 vCPUs (AMD EPYC).", "r²SCAN+SOC single point with density of states (9 atoms, 192 k-points, 1,536-point k-mesh for the density of states): 14 s on 16 vCPUs (AMD EPYC).", "Together these used 34 vCPU-minutes."]}}